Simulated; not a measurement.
{"formula": "YInSe2", "space_group": "R3m", "property": "lattice thermal conductivity", "of": {"temperature_K": 600}, "method": {"name": "the phonons' Boltzmann equation with three-phonon, four-phonon and isotope scattering, and wave-like tunnelling between branches, on forces from r²SCAN+rVV10", "program": "The DFT code, phono3py 4.13 and FourPhonon 1.3, with our own scripts for the force constants", "known_error": "In our tests near 300 K, some in PBEsol, crystals that were too anharmonic for this method or had imaginary modes came out at 0.3 to 4 times the measured value."}, "notes": ["The crystal is taken as perfectly ordered, and any mixing of its elements on one kind of site, as in a solid solution, would usually lower the conductivity, and greatly if their masses differ widely.", "An element's sites are numbered in the order in which the structure lists them.", "Wavevectors q are in the reciprocal axes of the conventional cell."], "caution": "Some of these results are doubtful; see the notes after them.", "structure": {"cell": {"a": 4.089, "c": 23.401}, "sites": [["Y", "3a", 0, 0, 0], ["In", "3a", 0, 0, 0.1694], ["Se", "3a", 0, 0, 0.4019], ["Se", "3a", 0, 0, 0.5967]], "relaxed_in": "r²SCAN+rVV10", "starting_structure": "a calculated one from the Alexandria database"}, "values": {"conductivity_W_per_m_K": null}, "ground_state": {"method": "r²SCAN+rVV10", "program": "dft", "energy_above_hull_meV_per_atom": 54, "magnetic_order": "none"}, "notes_on_the_results": {"notes": ["The conductivity isn't settled, since in displacements as large as thermal motion's at 600 K the cubic forces are 31.0% of the harmonic ones, and we trust force constants of the lattice at rest only up to 30%. The fitted force constants give no imaginary phonon.", "Its phonons' widths are on average 40.0% of their frequencies, counting none as over 100%, where we trust this perturbation theory only up to 8%. Without four-phonon scattering, whose calculated rates are unsure once they are so high, the mean width would be 16.8%. The solution itself came to 0.33 W/(m K), as a mean over directions. That and the figures below may be far off, and count as no values. In our tests, crystals that were too anharmonic mostly came out at 0.4 to 0.9 times their measured conductivities, but CuI at 4 times. The force constants were fitted to the forces in 150 randomly displaced supercells, with Born charges found by perturbation theory with r²SCAN.", "By direction, the solution came to 0.36 W/(m K) in the plane of a and b, and 0.26 along c.", "The heat capacity is 1.46 MJ/(m³ K). In displacements as large as classical thermal motion's, the cubic forces are 31% of the harmonic ones. The strongest bonds set that figure, which says little of a loosely held atom. Over all the modes, most of which carry little heat, the phonons' widths are on average 40.0% of their frequencies, and would be 16.8% without four-phonon scattering. Four-phonon collisions make 52% of the scattering of those that carry the heat.", "Half of the heat is carried by phonons below 92 cm⁻¹, and nine tenths below 196, in a spectrum that reaches 232. Half is carried by free paths of over 0.52 nm, in modes that hold 5.8% of the heat capacity. Half is carried by phonons that are faster than 1.8 km/s, and half by those that live longer than 0.36 ps. These medians follow whichever modes still carry the heat, so more scattering can raise them.", "By frequency, in steps of 25 cm⁻¹ from zero, the shares of the heat are 23, 7, 8, 18, 8, 3, 9, 16 and 8%. By branch, counted from the lowest at each wavevector, the first 6 carry 5, 15, 11, 5, 12 and 14%, and the other 6 together 37%.", "These are the 8 modes with the largest shares of the heat on this mesh of 3,969 wavevectors, each with its number of equivalent wavevectors, its frequency, speed and lifetime, and their joint share: branch 2 at q = (1/21, 0, 0), ×6, 9 cm⁻¹, 2.0 km/s, 14 ps, 4.3%; branch 3 at q = (1/21, 0, 0), ×6, 17 cm⁻¹, 3.4 km/s, 4.7 ps, 4.1%; branch 2 at q = (1/21, 1/21, 0), ×6, 16 cm⁻¹, 1.9 km/s, 6.9 ps, 1.5%; branch 2 at q = (1/21, 0, 1/3), ×6, 13 cm⁻¹, 2.0 km/s, 4.0 ps, 1.1%; branch 1 at q = (0, 1/21, 1/3), ×6, 12 cm⁻¹, 1.8 km/s, 4.7 ps, 1.0%; branch 2 at q = (1/21, 1/21, 1/3), ×12, 18 cm⁻¹, 1.9 km/s, 2.6 ps, 1.0%; branch 1 at q = (1/21, 0, 0), ×6, 7 cm⁻¹, 1.8 km/s, 4.0 ps, 1.0%; branch 2 at q = (0, 1/21, 1/3), ×6, 14 cm⁻¹, 2.1 km/s, 3.0 ps, 0.9%. The modes nearest Γ also stand for the longer waves that the mesh misses, so their shares, and those of the lowest frequencies, depend on the mesh. The four-phonon rates are sampled at random, so the lifetime and share of a mode that is scattered mostly that way can be far off.", "It would be 71% higher without four-phonon scattering, the same with one isotope of each element, and the same by relaxation times. Tunnelling between modes gives 62% of it, or 0.20 W/(m K), which is left out of the shares of the heat above. Our own correction for the longest sound waves, which phono3py's mesh samples poorly, gives 3% of the conductivity. In grains of 100 nm, whose walls scatter every phonon, it is 0.33 W/(m K), or 100% as much. That includes 0.20 W/(m K) of tunnelling, which was calculated again with the walls' scattering added to the modes' widths. Of the heat in those grains, tunnelling aside, half is carried below 94 cm⁻¹ and nine tenths below 197, and the lowest three branches carry 29%. With tunnelling, the conductivity within such a grain is 0.36 W/(m K) along a, 0.36 along b and 0.26 along c. Tunnelling isn't calculated again for the mean values without four-phonon scattering and with one isotope of each element, but is held at 0.20 W/(m K).", "By the fitted force constants, the lowest optical mode at Γ is 44 cm⁻¹, moving the atoms mostly perpendicular to c, with 68% of its kinetic energy on In, 18% on Se (10% on Se1) and 14% on Y; and the lowest mode of the waves that double the cell, at q = (1/2, 0, 1/2), is 22 cm⁻¹, moving the atoms mostly along c, with 84% of its kinetic energy on In. Under 40 cm⁻¹ the fit can be off by tens of cm⁻¹, and can hide a weak instability. A mode can be low because its atoms are heavy, so these shares needn't show which atom is held most loosely.", "At 600 K its phonons are strongly damped. Heat then also shifts their frequencies, which is left out, and can change the value by a third or more.", "A separate calculation of its harmonic spectrum, by frozen waves, found no imaginary mode at its own wavevectors.", "The remaining notes are on the crystal's structure and ground state.", "Another structure of this formula, one built by analogy with a form of TlYSe₂, in space group R-3m, lies 20 meV per atom below the crystal.", "At its size, the gap in r²SCAN+rVV10 is typically 20 to 40% too narrow, by our tests, and can be under half the real one."]}, "run_times": {"this_property": ["Drawing of randomly displaced supercells: 1 s on 4 vCPUs (AMD EPYC).", "r²SCAN+rVV10 single point, 54 runs: from 9 s (24 atoms, 12 k-points) to 29 s (32 atoms, 24 k-points) on 16 vCPUs, summing to 14 min.", "r²SCAN+rVV10 single point, 100 runs: from 10 s (16 atoms, 2×2×2 k-mesh) to 61 s (28 atoms, 2×2×2 k-mesh) on 4 vCPUs (Intel Xeon), summing to 47 min.", "r²SCAN DFPT permittivity and Born charges with their ground state (4 atoms, 196 k-points, further k-points of its own for the field's response): 78 s on 4 vCPUs (Intel Xeon).", "phono3py and FourPhonon, phonon Boltzmann transport with three-phonon scattering and randomly sampled four-phonon processes, after a fit of force constants to given forces (4 atoms, 3,969 three-phonon q-points): 4.5 min on 16 vCPUs (AMD EPYC).", "Together these used 8.1 vCPU-hours."]}}